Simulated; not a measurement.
{"formula": "NaGeSbO5", "space_group": "C2/c", "property": "lattice thermal conductivity", "of": {"temperature_K": 300}, "method": {"name": "the phonons' Boltzmann equation with three-phonon, four-phonon and isotope scattering, and wave-like tunnelling between branches, on forces from r²SCAN", "program": "The DFT code, phono3py 4.13 and FourPhonon 1.3, with our own scripts for the force constants", "known_error": "In our test of r²SCAN near 300 K on 44 crystals that are bonded in three dimensions, it lay typically 13% above single crystals' measured values and 50% above polycrystals', and one in ten was off by a factor of 2."}, "notes": ["The conductivity is a mean over directions, for the perfect lattice as it is at 0 K, whether or not that survives to this temperature.", "The force constants were fitted to the forces in 86 randomly displaced supercells, with Born charges found by perturbation theory with r²SCAN.", "The strongest bonds set the cubic forces' share, which says little of a loosely held atom.", "The carriers' medians are weighted by the heat that each mode carries, and that of the free path needn't be the product of the other two. These medians follow whichever modes still carry the heat, so more scattering can raise them.", "Branches are counted from the lowest at each wavevector.", "The phonons' mesh has 490 wavevectors, and a listed mode's share of the heat is that of all its equivalent wavevectors together. The modes nearest Γ also stand for the longer waves that the mesh misses, so their shares, and those of the lowest frequencies, depend on the mesh. The four-phonon rates are sampled at random, so the lifetime and share of a mode that is scattered mostly that way can be far off.", "Tunnelling between branches is in the conductivity, and is left out of the shares of the heat and of the medians.", "An element's sites are numbered in the order in which the structure lists them.", "Wavevectors q are in the reciprocal axes of the conventional cell.", "The values leave out spin–orbit coupling.", "The remaining notes are on the crystal's structure and ground state.", "The gap in r²SCAN is typically 20 to 30% too narrow, by our tests."], "caution": "The crystal's structure or ground state is in some doubt; see the notes after the results.", "structure": {"cell": {"a": 6.742, "b": 8.904, "c": 7.248, "beta": 114.75}, "sites": [["Na", "4e", 0, 0.3331, 0.25], ["Ge", "4e", 0, 0.686, 0.25], ["Sb", "4a", 0, 0, 0], ["O", "4e", 0, 0.0785, 0.25], ["O", "8f", 0.1097, 0.2023, 0.6161], ["O", "8f", 0.192, 0.4368, 0.9213]], "relaxed_in": "r²SCAN", "starting_structure": "a measured one from the Crystallography Open Database"}, "values": {"conductivity_W_per_m_K": 3.8, "conductivity_by_axis_W_per_m_K": {"a": 3.6, "b": 2.9, "c": 4.6}, "principal_conductivities_W_per_m_K": [2.9, 3.6, 5.0], "isotopically_pure_conductivity_W_per_m_K": 3.8, "conductivity_in_100_nm_grains_W_per_m_K": 2.8, "conductivity_by_axis_within_one_100_nm_grain_W_per_m_K": {"a": 2.9, "b": 2.2, "c": 3.2}, "frequency_below_which_heat_is_carried_in_100_nm_grains_cm-1": {"50%": 97, "90%": 313}, "percent_of_heat_by_the_lowest_three_branches_in_100_nm_grains": 50, "lattice_thermal_diffusivity_mm2_per_s": 1.5, "isochoric_heat_capacity_MJ_per_m3_K": 2.48, "heat_carriers": {"median_free_path_nm": 20, "median_speed_km_per_s": 3.2, "median_lifetime_ps": 5.6, "percent_of_heat_capacity_that_carries_half_the_heat": 0.63}, "frequency_below_which_heat_is_carried_cm-1": {"50%": 57, "90%": 264}, "percent_of_heat_by_frequency_cm-1": {"0 to 50": 39, "50 to 100": 25, "100 to 150": 15, "150 to 200": 6, "200 to 250": 5, "250 to 300": 3, "300 to 350": 3, "350 to 400": 1, "over 400": 4}, "percent_of_heat_by_branch": {"1": 20, "2": 22, "3": 21, "4": 2, "5": 4, "6": 5, "7 to 48": 26}, "modes_that_carry_the_most_heat": [{"branch": 3, "at": "q = (0, 0, 1/7)", "equivalent_wavevectors": 2, "frequency_cm-1": 48, "speed_km_per_s": 6.4, "lifetime_ps": 35, "percent_of_heat": 6.2}, {"branch": 3, "at": "q = (1/7, 0, −1/7)", "equivalent_wavevectors": 2, "frequency_cm-1": 46, "speed_km_per_s": 6.2, "lifetime_ps": 23, "percent_of_heat": 4.2}, {"branch": 3, "at": "q = (0, 1/5, 0)", "equivalent_wavevectors": 2, "frequency_cm-1": 51, "speed_km_per_s": 6.7, "lifetime_ps": 17, "percent_of_heat": 3.8}, {"branch": 2, "at": "q = (0, 0, 1/7)", "equivalent_wavevectors": 2, "frequency_cm-1": 31, "speed_km_per_s": 4.8, "lifetime_ps": 36, "percent_of_heat": 3.6}, {"branch": 2, "at": "q = (0, 1/5, 1/7)", "equivalent_wavevectors": 4, "frequency_cm-1": 43, "speed_km_per_s": 4.5, "lifetime_ps": 20, "percent_of_heat": 3.2}, {"branch": 2, "at": "q = (1/7, 1/5, −1/7)", "equivalent_wavevectors": 4, "frequency_cm-1": 44, "speed_km_per_s": 4.0, "lifetime_ps": 20, "percent_of_heat": 2.6}, {"branch": 3, "at": "q = (0, 1/5, 1/7)", "equivalent_wavevectors": 4, "frequency_cm-1": 62, "speed_km_per_s": 5.7, "lifetime_ps": 9.4, "percent_of_heat": 2.4}, {"branch": 2, "at": "q = (0, 1/5, 0)", "equivalent_wavevectors": 2, "frequency_cm-1": 26, "speed_km_per_s": 3.3, "lifetime_ps": 36, "percent_of_heat": 1.9}], "heat_capacity_weighted_anharmonic_linewidth_percent_of_frequency": 3.6, "cubic_forces_at_classical_thermal_displacements_percent_of_harmonic": 15, "four_phonon_percent_of_heat_carrying_phonons_scattering": 21, "tunnelling_percent_of_conductivity": 12}, "ground_state": {"method": "r²SCAN", "program": "dft", "energy_above_hull_meV_per_atom": 0, "magnetic_order": "none"}, "notes_on_the_results": {"notes": ["The direction of the lowest principal value lies along b.", "The conductivity would be 34% higher without four-phonon scattering, and unchanged in the relaxation-time approximation.", "Our own correction for the longest sound waves, which phono3py's mesh samples poorly, gives 14% of the conductivity.", "The grains' walls are taken to scatter every phonon. The conductivity in grains includes 0.46 W/(m K) of tunnelling, which was calculated again with the walls' scattering added to the modes' widths. The values by axis within one grain include tunnelling.", "Tunnelling isn't calculated again for the mean values without four-phonon scattering and with one isotope of each element, but is held at 0.46 W/(m K).", "By the fitted force constants, the lowest optical mode at Γ is 76 cm⁻¹, with 60% of its kinetic energy on O (41% on O3 and 11% on O2), 27% on Na and 13% on Ge; and the lowest mode of the waves that double the cell, at q = (1/2, 1/2, 0), is 56 cm⁻¹, moving the atoms mostly along c, with 41% of its kinetic energy on Sb, 25% on Na, 21% on O and 14% on Ge. A mode can be low because its atoms are heavy, so these shares needn't show which atom is held most loosely.", "A separate calculation of its harmonic spectrum, by frozen waves, found no imaginary mode at its own wavevectors.", "The remaining notes are on the crystal's structure and ground state.", "Learned potentials relaxed some other structures of this formula and put them higher, and DFT didn't calculate them, so one may still be lower."]}, "run_times": {"this_property": ["Drawing of randomly displaced supercells: 2 s on 4 vCPUs (AMD EPYC).", "r²SCAN single point, 68 runs: from 8 s (64 atoms, 2×2×2 k-mesh) to 22 s (80 atoms, 12 k-points) on 16 vCPUs, summing to 13 min.", "r²SCAN single point, 22 runs: from 18 s to 25 s (both of those: 48 atoms, 2×2×2 k-mesh) on 4 vCPUs (AMD EPYC), summing to 7.6 min.", "r²SCAN DFPT permittivity and Born charges with their ground state (16 atoms, 48 k-points, further k-points of its own for the field's response): 17 s on 16 vCPUs (AMD EPYC).", "phono3py and FourPhonon, phonon Boltzmann transport with three-phonon scattering and randomly sampled four-phonon processes, after a fit of force constants to given forces (16 atoms, 490 three-phonon q-points): 8.8 min on 16 vCPUs (AMD EPYC).", "Together these used 6.5 vCPU-hours."]}}